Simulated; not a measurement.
{"formula": "ZrTaCr", "space_group": "Imma", "property": "Bader charges", "method": {"name": "r²SCAN, with Bader's analysis of the density", "program": "our DFT code", "known_error": "In our tests on over 100 crystals, our DFT code's and VASP's mean charges of an element differed by 0.01 e in the median, and by about 0.3 e at most, in perchlorates, where our DFT code's match a calculation with all the electrons."}, "notes": ["A Bader charge is not an oxidation state: in a salt it's usually smaller, and in an alloy it also counts how the atoms share the space.", "Our own script averages the atoms' charges, and gives any maximum of the density on a bond between two like atoms of a non-metal or metalloid to those atoms.", "Electrons between the atoms, as in an electride, count as an atom's unless the density has a maximum there.", "The values leave out spin–orbit coupling.", "The remaining notes are on the crystal's structure and ground state.", "r²SCAN puts the magnetic metals Cr, Fe and Co too low in energy beside many of their compounds, so one that has been made can seem unstable, most of all where that element is among its competing phases.", "r²SCAN can give a metal moments that are too large, or that the real one lacks, and can choose the wrong order."], "values": {"mean_charges_e": {"Zr": 1.22, "Ta": -0.7, "Cr": -0.52}, "mean_basin_volumes_Å3": {"Zr": 16.0, "Ta": 22.1, "Cr": 17.0}}, "structure": {"cell": {"a": 5.283, "b": 5.545, "c": 7.52}, "sites": [["Zr", "4e", 0, 0.25, 0.6252], ["Ta", "4a", 0, 0, 0], ["Cr", "4c", 0.25, 0.25, 0.25]], "relaxed_in": "r²SCAN", "starting_structure": "a guess, made by putting other elements into a known structure and scaling its cell"}, "ground_state": {"method": "r²SCAN", "program": "our DFT code", "energy_above_hull_meV_per_atom": 81, "magnetic_order": "antiferromagnetic"}, "run_times": {"this_property": ["Our DFT code, r²SCAN single point with Bader charges (6 atoms, 800 k-points, spin-polarised): 31 s on 16 vCPUs (AMD EPYC)."]}}